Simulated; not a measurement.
{"formula": "RaEu2NiO5", "space_group": "Immm", "property": "altermagnetism and spin splitting", "method": {"name": "r²SCAN+U (U = 2.4 eV on Ni)", "program": "dft", "known_error": "Its classing of a given order agreed with a second analysis for all 137 antiferromagnets in our tests, so it is as sure as the calculated order and structure."}, "notes": ["These values belong to the calculated collinear order, which may well not be the real one, and another order would have others.", "The values leave out spin–orbit coupling.", "The remaining notes are on the crystal's structure and ground state.", "Nearly all the compounds of Ra from which the hull is built are copies of like elements' compounds, so a missing competing phase is likelier than usual.", "r²SCAN puts Eu's filled 4f levels too high, which narrows the gap of a compound of divalent Eu or closes it, and its volume can be 5% too small. It also binds trivalent Eu too weakly, by about 0.6 eV for each Eu atom beyond its usual error, in our test against measurement.", "Beside the open 4f shell of trivalent Ce, Eu or Yb, the gap in r²SCAN+U usually opens at the 4f levels, and was 4 to 8 times too narrow in our tests on five oxides.", "r²SCAN+U can choose the wrong magnetic order, or give one to a crystal that really has none."], "caution": "The crystal's structure or ground state is in some doubt; see the notes after the results.", "structure": {"cell": {"a": 3.839, "b": 5.908, "c": 11.525}, "sites": [["Ra", "2a", 0, 0, 0], ["Eu", "4j", 0.5, 0, 0.2972], ["Ni", "2c", 0.5, 0.5, 0], ["O", "2d", 0.5, 0, 0.5], ["O", "8l", 0, 0.2373, 0.3532]], "relaxed_in": "r²SCAN+U (U = 2.4 eV on Ni)", "starting_structure": "a guess, made by putting other elements into another crystal's structure, with its cell estimated from like compounds, by learned potentials and a fit to DFT's volumes"}, "values": {"is_altermagnet": false, "largest_spin_moment_within_a_sphere_μB": 5.98}, "ground_state": {"method": "r²SCAN+U", "program": "dft", "energy_above_hull_meV_per_atom": 0, "magnetic_order": "antiferromagnetic"}, "notes_on_the_results": {"notes": ["In the calculated order, Ni spins are opposed in all of the Ni–Ni pairs at 3.84 Å. In the calculated order, Eu spins are opposed in half of the Eu–Eu pairs at 3.69 Å and in all at 3.84 Å. The real crystal's pattern can be another.", "It isn't an altermagnet, since a translation takes one spin's atoms to the other's, which makes the two spins' bands the same at every k-point. None of the orders that were searched is one.", "The remaining notes are on the crystal's structure and ground state.", "Its Eu has a moment of about 6 μB, which marks it as trivalent, or nearly so. The real trivalent ion has no moment in its ground state, since its orbital moment, which is left out here, cancels its spin. r²SCAN+U also puts its one empty majority-spin 4f level at or just above the Fermi level, which closes any real gap or makes it far too narrow."]}}